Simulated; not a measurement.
{"formula": "Ag2MgSnSe4", "space_group": "I-4", "property": "electronic permittivity and Born charges", "method": {"name": "HSE06 perturbation theory, with the ions held, on the structure from r²SCAN+rVV10", "program": "dft", "known_error": "In our tests of HSE06 on 19 crystals without moments, the electronic permittivity was typically 2% from the measured one, and at worst 35% too low."}, "notes": ["The structure's stability wasn't tested in HSE06.", "The values leave out spin–orbit coupling.", "The remaining notes are on the crystal's structure and ground state.", "r²SCAN+rVV10 puts Cu's and Ag's filled d levels too high, so such a compound's gap is typically 0.6 to 1.1 eV too narrow, and can close."], "caution": "Some of these results are doubtful; see the notes after them.", "structure": {"cell": {"a": 6.074, "c": 11.695}, "sites": [["Ag", "2a", 0, 0, 0], ["Ag", "2c", 0, 0.5, 0.25], ["Mg", "2b", 0, 0, 0.5], ["Sn", "2d", 0, 0.5, 0.75], ["Se", "8g", 0.2378, 0.2527, 0.6245]], "relaxed_in": "r²SCAN+rVV10", "starting_structure": "a calculated one from the Alexandria database"}, "values": {"electronic_permittivity": null, "refractive_index": null, "principal_refractive_indices": null, "birefringence": null, "reflectance_below_the_gap": null, "electronic_polarisability_Å3_per_formula_unit": null, "electronic_permittivity_tensor": null, "born_charges_e": null}, "ground_state": {"method": "r²SCAN+rVV10", "program": "dft", "energy_above_hull_meV_per_atom": 19, "magnetic_order": "none"}, "notes_on_the_results": {"notes": ["The numbers that follow are only as calculated, and are too unsure to count as results. The response to a field didn't converge with the k-points of our usual mesh, and no finer one was run.", "Electronic permittivity ε∞, with the ions held: 6.23 in the plane of a and b and 6.11 along c, with a mean of 6.19. Well below the gap and above the vibrations, the mean gives a refractive index of 2.488, and the birefringence is 0.025, with the lower index for a field along c.", "Born charges in e, as means over directions: Ag1 +1.16, Ag2 +1.20 (principal values +0.92, +1.34 and +1.34), Mg +1.97 (principal values +1.86, +1.86 and +2.20), Sn +2.91, Se −1.81 (principal values −2.42, −1.66 and −1.35).", "Where the gap without exact exchange is narrow or closed, as it is here, HSE06's electronic permittivity can be far off."]}, "run_times": {"this_property": ["HSE06 single point (8 atoms, 36 k-points): 2.8 min on 16 vCPUs (Intel Xeon).", "HSE06 DFPT permittivity and Born charges with their ground state (8 atoms, 36 k-points): 12 min on 16 vCPUs (AMD EPYC).", "Together these used 3.9 vCPU-hours."]}}